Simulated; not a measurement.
{"formula": "BaGeO3", "space_group": "P2_12_12_1", "property": "barrier to an ion's migration", "of": {"ion": "Ba", "charge": 2, "mechanism": "vacancy", "path": "the easiest"}, "method": {"name": "HSE06 in a supercell, on paths from nudged elastic bands in the learned potential PET-MAD", "program": "The DFT code, with UPET 0.3.1 and ASE 3.30 for the paths", "known_error": "In our tests on 21 barriers of charged defects in insulators, nearly all of them vacancies, HSE06 missed the measured one by 0.16 eV on average and was too low in 17, where r²SCAN missed by 0.13 eV."}, "notes": ["The barrier is the least energy, above the lowest form of one isolated vacancy, at which the hops that were found join into an endless path. The energy to make the vacancy, its binding to other defects, and zero-point motion are left out.", "The supercell has 80 atoms and repeats every 10.9 Å, with the crystal's lattice held. The vacancy is made by removing Ba²⁺, against a uniform background charge, so no polaron goes with it. The lattice is r²SCAN's, and HSE06's own could give another barrier. The potential has no notion of charge, so its own energies may be those of another charge.", "The potential's own figures and the size corrections come from structures that the learned potential PET-MAD relaxed and DFT didn't. The potential was trained on r²SCAN, and has no notion of charge.", "Each energy has its own size correction, for the strain between the defect and its periodic copies, which the potential finds in a cell of 320 atoms. By a sum over point charges, the charge's interaction with its copies makes the barrier too high by about 0.5 eV divided by the static permittivity, which wasn't calculated.", "HSE06 samples the supercell's whole zone with one special k-point.", "The search follows a limited number of forms and hops, and can miss a lower path.", "Fixed settings of the search for hops, unless a run says otherwise: BFGS relaxes the defect's forms to 0.015 eV/Å or for 150 steps, whichever comes first. Each hop is first relaxed halfway along, in up to 5 of the roomiest ways past the atoms in between. Only hops that may bear on a barrier, and a few more, get a band, by one of those ways. Another way gets one only if its middle lies below that band's top, so a lower way can be missed. A band starts with 5 to 9 images between its ends, and has springs of 1 eV/Å² and the improved tangent. FIRE moves it to 0.3 eV/Å or for 25 steps, and then, with its top image climbing and looser limits for the others, to 0.04 eV/Å or for 80 steps. A band that passes a resting place is split there. A top image that hasn't settled is then moved on its own, by BFGS. A hop is given up if its ends relax to other places, if over 0.12 eV/Å is left on its top image, or if an atom jumps over 2.2 Å between images. In a larger cell BFGS relaxes each form and saddle to 0.01 eV/Å or for 110 steps, with a saddle kept from moving along its band. Any band still running 120 minutes into the search is stopped, and so is any relaxation at 180 minutes.", "Fixed settings of DFT's correction of a hop: it takes up to 10 quasi-Newton steps, which start from the potential's force constants and move no atom over 0.2 Å. They end once the next is predicted to change the energy by under 0.02 eV, or 0.06 after the last that is allowed, and that change is added. A saddle whose first forces reach 0.15 eV/Å (rms) is also tested by a step off it, if any step is left. HSE06 takes its own such steps after the semilocal functional's, from that one's geometry and force constants wherever it has settled the cell.", "The remaining notes are on the crystal's structure and ground state.", "A real form can lie above another if it is made at high pressure or temperature. DFT can also misrank two forms, as r²SCAN puts rutile above anatase, and hcp Co above bcc.", "The gap in r²SCAN is typically 20 to 30% too narrow, by our tests."], "values": {"barrier_eV": 0.99, "path_crosses_the_crystal": "along b", "hops_calculated_in_DFT": [{"between": "two Ba sites", "length_Å": 4.54, "saddle_above_the_lowest_form_eV": 0.99}], "neighbours_of_the_moving_ion": {"at_the_limiting_saddle": "3 O at 2.49 to 2.58 Å, 1 more O at 2.92 Å and 3 Ge at 3.30 to 3.79 Å", "nearest_other_atom_there": "O at 3.36 Å", "nearest_O_there_had_they_not_moved": "1.93 to 2.60 Å", "nearest_O_when_it_is_on_its_lattice_site": "7 at 2.65 to 2.99 Å"}, "size_correction_in_the_barrier_eV": 0.08, "by_the_learned_potential_alone": {"barrier_eV": 1.11, "energies_along_the_limiting_hop_without_size_correction_eV": [0.0, 0.1, 0.37, 0.84, 1.03, 0.97, 0.84, 0.6, 0.33, 0.14, 0.0], "limiting_hop_bows_by_Å": 0.6}}, "structure": {"cell": {"a": 4.625, "b": 5.735, "c": 12.875}, "sites": [["Ba", "4a", 0.2237, 0.1828, 0.3606], ["Ge", "4a", 0.1742, 0.8074, 0.5762], ["O", "4a", 0.2099, 0.2865, 0.9492], ["O", "4a", 0.2368, 0.1026, 0.5884], ["O", "4a", 0.2443, 0.6156, 0.6757]], "relaxed_in": "r²SCAN", "starting_structure": "a calculated one from the Materials Project"}, "ground_state": {"method": "r²SCAN", "program": "dft", "energy_above_hull_meV_per_atom": 15, "magnetic_order": "none"}, "notes_on_the_results": {"notes": ["For comparison, r²SCAN by the DFT code puts the limiting saddle 1.01 eV above the same form of the vacancy, with the same correction for the cell's size, where HSE06 has 0.99.", "On the vacancy as r²SCAN had relaxed it, HSE06 found forces of 0.11 eV/Å (rms), and took 1 step, which moved atoms by up to 0.05 Å. On the saddle as r²SCAN had relaxed it, HSE06 found forces of 0.12 eV/Å (rms), and took 1 step, which moved atoms by up to 0.06 Å.", "Of 5 candidate hops, the potential has a finished band for 4. With no correction for the cell's size, it has the limiting hop's top at 1.03 eV. The lowest hops that this calculation left to the potential are one of 4.34 Å, with its top at 1.42 eV; one of 4.62 Å along a, at 1.68 eV; one of 4.78 Å, at 1.84 eV. Those with no finished band include one of 5.73 Å along b, whose roughly relaxed middle lies at 2.83 eV.", "HSE06's barrier was sought only for the easiest path. In the semilocal functional, the easiest path takes 1.01 eV, and joining hops into one network in all three directions takes 1.45 eV, by a calculation that rests partly on structures which only the potential relaxed.", "In the supercell the potential has 1.03 eV for the saddle that limits its own easiest path, and on the same structures, with no atom moved, a second potential, PET-OMat, has 0.93 eV.", "The remaining notes are on the crystal's structure and ground state.", "The crystal lies 15 meV per atom above another structure of this formula, one from OQMD in space group C2/c."]}, "run_times": {"this_property": ["HSE06 single point, 5 runs: from 20 s (20 atoms, 12 k-points) to 95 s (79 atoms, 1 k-point, charged cell) on 16 vCPUs (AMD EPYC), summing to 4.8 min.", "r²SCAN single point, 5 runs: from 12 s (20 atoms, 12 k-points) to 31 s (79 atoms, 1 k-point, charged cell) on 4 vCPUs (AMD EPYC), summing to 2.1 min.", "The learned potential PET-MAD, relaxations and nudged elastic bands for a vacancy's hops, then single points of the smaller cell in PET-OMat (79 atoms, at least 4 paths, minima and saddles relaxed again with 319 atoms): 9.7 min on 16 vCPUs (AMD EPYC).", "The learned potential PET-MAD, finite-difference Hessian to precondition DFT's steps, 2 runs (79 atoms): 84 to 87 s each on 4 vCPUs (AMD EPYC).", "Together these used 4.2 vCPU-hours."]}}